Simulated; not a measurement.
{"fragment": "SiH", "formula": "SiH", "face": "Ir(111)", "about": "Part of a network of reactions for the thermal atomic layer deposition of Ir on itself. The slab was cut from the crystal at rev-vdW-DF2's lattice (a = 3.859 Å), and is 11.1 Å thick, with its lowest 67% of atoms held. In rev-vdW-DF2's tests of this slab with Cl, CO and an adatom, a finer k-mesh than the energies' moved an energy of adsorption by up to 0.02 eV (1.0%), a wider cell (where the site was the same) by 0.05 eV (2.3%), and more held layers by 0.06 eV (2.9%), where the percentages are of those energies' mean size.", "method": "Plane-wave PAW DFT. rev-vdW-DF2 made the structures and vibrations, from starts that learned potentials proposed, and r²SCAN+rVV10, optB88-vdW and RPBE are single points on those structures. optB88-vdW is close kin to rev-vdW-DF2, so their agreement shows little, and RPBE has no dispersion, so it binds large fragments too weakly. A star marks what is adsorbed. Each fragment is alone in its cell on a clean face, where a film that grows is crowded and rough. Energies are electronic, with no zero-point energy unless they say so. The slab is Ir96, with its lowest 64 atoms held, in a cell of 1.03 nm² by 27.5 Å, with a dipole correction. Its k-mesh is 2×2 shifted for structures and 3×3 shifted for energies, which are extrapolated from a Gaussian smearing of 0.2 eV. Each energy had a search for lower electronic states. rev-vdW-DF2's also tested for a magnet, and the other methods have spin only where it found one. Free molecules and solids were relaxed in rev-vdW-DF2 too, in cells and meshes of their own, and each method has one cutoff for them and the slab. Atoms count as bonded within 1.22 times the sum of their covalent radii plus 0.1 Å, and hollows of different stacking aren't told apart. Wavenumbers are with the slab held still, so by the reduced mass the stretch of a bond to one of its atoms is too low, by up to about half where that atom is much the lighter.", "search": "The learned potential PET-MAD relaxed 32 starts, which were made by docking it at random sites. It then tried 16 changes to the lowest. Another learned potential relaxed 48 more starts. DFT relaxed 2 of the proposed structures.", "known_errors": ["Against 9 binding energies of H, O and small molecules on Ru, Rh and Ir, derived from measurements, the mean absolute error was 0.33 eV (29% of the mean size) in rev-vdW-DF2, 0.49 (43%) in r²SCAN+rVV10, 0.33 (29%) in optB88-vdW and 0.29 (25%) in RPBE. In rev-vdW-DF2, all of them were too strong. RPBE's error is mostly that of NH₃ and two alkanes, which it binds too weakly or not at all. In rev-vdW-DF2, 7 differences between them of over 0.2 eV (0.61 on average) were 25% off, and 100% had the right sign. So rev-vdW-DF2 missed our pass mark (0.2 eV and 25%, with differences under 50% off and 85% right in sign). Trends between faces are barely tested. No measured case had a halogen, a precursor or a large ligand, or was on Mo or a compound.", "A random 75 early fragments were searched again, about three times as hard and from another seed. In rev-vdW-DF2 that found a state over 0.1 eV lower (3% of a mean formation energy) in 6 of them, by at most 0.8 eV. The larger ones among them had had about 50 to 65 starts on PET-MAD, where later ones have 112."], "first_starts_that_became_something_else_on_PET-MAD": {"H* + Si*": 19}, "formation_energy_eV": {"reaction": "SiH4(g) → SiH* + 1.5 H2(g)", "rev-vdW-DF2": -2.11, "r²SCAN+rVV10": -2.34, "optB88-vdW": -1.98, "RPBE": -1.68, "range": "0.66 eV, 33% of their mean size (0.36 eV without RPBE)", "signs": "agree"}, "in_rev-vdW-DF2": {"bonded": "Si to 3 Ir", "bonds_to_the_slab_Å": {"Si1–Ir(s)": [2.34, 2.35, 2.35]}, "own_bonds_Å": {"Si1–H2": 1.5}, "bader_charge_e": 1.17, "bader_charges_e": {"Si1": 1.77, "H2": -0.6}, "work_function_eV": {"clean": 5.75, "with_it": 5.43}, "d_band_centre_of_the_bonded_atoms_when_clean_eV": -2.13, "largest_move_of_a_slab_atom_Å": 0.12, "wavenumbers_cm-1": "225 232 406 494 495 2122", "poses_and_their_eV_above_it_on_the_structures_mesh": [["Si to 3 Ir", 0.0], ["Si to 3 Ir", 0.09]], "structure_Å": "Si1 0.00 0.00 1.72; H2 0.00 0.00 3.22; Ir(s) -1.45 -0.82 0.07; Ir(s) 1.44 -0.83 0.07; Ir(s) -0.02 1.66 0.07"}, "run_times": ["a search for a fragment's poses with the learned potential PET-MAD (98 atoms): 95 s on 16 vCPUs (AMD EPYC).", "relaxations with a learned potential, and not DFT (98 atoms): 4 s on one shared H100.", "rev-vdW-DF2 relaxation of a slab, 3 runs (96 to 98 atoms): 58 to 65 s each on 16 vCPUs (AMD EPYC).", "rev-vdW-DF2 single point on a slab, with a search for lower electronic states, 3 runs (96 to 98 atoms): 30 to 545 s each on 16 vCPUs (AMD EPYC).", "r²SCAN+rVV10 single point on a slab, with a search for lower electronic states, 2 runs (96 to 98 atoms): 206 to 230 s each on 16 vCPUs (AMD EPYC).", "optB88-vdW single point on a slab, with a search for lower electronic states, 2 runs (96 to 98 atoms): 52 to 53 s each on 16 vCPUs (AMD EPYC).", "RPBE single point on a slab, with a search for lower electronic states, 2 runs (96 to 98 atoms): 39 to 44 s each on 16 vCPUs (AMD EPYC).", "rev-vdW-DF2 force constants of an adsorbate by finite differences in the DFT code (98 atoms): 230 s on 16 vCPUs (AMD EPYC)."]}